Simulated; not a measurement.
{"material": "amorphous SiO₂/largely crystalline HfO₂ with an oxide layer of 50% Pa and 50% Ti, at 3.6×10¹⁴ cations/cm²", "family": "thinner and thicker dipole layers between amorphous silica and largely crystalline hafnia", "design": {"dopant": "Pa", "codopant": "Ti", "share": 50, "cations": 4}, "added_cations_1e14_per_cm2": {"Pa": 1.81, "Ti": 1.81}, "method": "Learned potentials made this structure. NEP89 quenched the two films, and PET-MAD relaxed them, and then, with every mass set to 25 u, melted the middle of the stack at 5000 K, held it at 3200 K for 4.5 ps, cooled it to 1400 K in 9 ps and then to 100 K, and relaxed it. r²SCAN at 500 eV (PAW, Γ point, dipole correction) then relaxed it for up to 12 steps, towards 0.12 eV/Å. Atoms tagged 0 stayed where the potentials put them, and those tagged 2 moved as one body. The undoped stacks' and crystalline oxides' values were calculated beforehand in the DFT code, with the same PAW files. A threshold shift is the vacuum step of a blank, which is the same stack with a layer of HfO₂, less this stack's. The blank's layer has as many cations as this one. What HSE06 adds to the blank is taken from a blank with eight. No cell was tested for whether bonds still join the silica to the hafnia.", "check_against_measurements": "At this dose the method failed its check. With La, Al and Y, mean shifts from the blank were 0.165 V off, where predicting no shift gives 0.166, though the three came out in the measured order. From the stack with no layer, which wasn't the check's zero, they were 0.05 V off. The measured values were interpolated or scaled from other doses, and the other elements and quantities are unchecked at this one. No measured shift was compared for Pa. Measured with Ti alone, in other stacks: about +0.25 V for 1 nm of its oxide (Maeng et al., Applied Physics Letters 96, 082905, 2010).", "limits": "There is no silicon channel, gate metal or fixed charge, and the layer was put at the interface by hand. The potentials have no explicit long-range electrostatics. PET-MAD's energies favour large dipoles more than r²SCAN's do, so it probably exaggerates differences between layers. The slab's free faces can set its gap. The melt's height is fixed by an assumed volume for each oxide, which the added thickness mostly repeats.", "note": "This is one small glass. Its step scatters from glass to glass by 0.6 to 1.2 V, depending on the layer, so only the mean of many is a prediction. A state's shares are as the DFT code divides it among the atoms, and another division would give other shares.", "zero_of_the_shifts": "The blank only adds HfO₂ to HfO₂, which should shift nothing, yet its vacuum step lies 0.21 ± 0.05 V from that of the stack with no layer, for an unknown cause. So the zero of these shifts is unsure by about that much, and those from the blank were mostly more negative than the measured ones. This layer's mean shift is negative from the blank and positive from the stack with no layer, so the calculation doesn't show which way it moves a threshold.", "threshold_shift_of_all_cells_V": {"mean": -0.113, "standard_error": 0.058, "cells": 128, "mean_from_the_stack_with_no_layer": 0.1}, "r2SCAN": {"vacuum_step_hafnia_less_silica_eV": -1.633, "slab_gap_eV": 3.18, "highest_filled_state_shares": {"O": 0.95, "Si": 0.01, "Hf": 0.04, "Pa": 0.0, "Ti": 0.0}, "lowest_empty_state_shares": {"O": 0.1, "Si": 0.0, "Hf": 0.01, "Pa": 0.86, "Ti": 0.03}, "threshold_shift_V": -0.1, "largest_force_left_eV_per_angstrom": 0.089, "dopants": {"Pa": {"effective_coordination_number": 4.87, "oxygen_bond_angstrom": 2.154, "share_of_its_oxygens_on_Si": 0.1, "share_of_its_oxygens_on_Hf": 0.7}, "Ti": {"effective_coordination_number": 5.02, "oxygen_bond_angstrom": 1.919, "share_of_its_oxygens_on_Si": 0.27, "share_of_its_oxygens_on_Hf": 0.82}}, "Si_O_Si_bridges": 45, "oxygens_on_one_Si": 6, "O_O_bonds": 0}, "structure_from_the_learned_potentials": {"cell_angstrom": [10.5, 10.5, 27.0], "elements": "O O O O Si O O Si Si Si O O Si O O O O Si Si O O O O O Si Si O Si O O O O O Si Si Si O Si Si Si Si O O O O O O Si O O O O O O O O O O Si Si Si O O Si O O Si O O O Si O O O O O Hf O O Hf O O O O Hf O O O O O O O Hf O Hf O Hf O O Hf O O Hf Hf Hf Hf O Hf Hf O O Hf O O Hf O O O O O O Hf Hf O Hf O O O O O Hf Hf Hf O O Hf O Hf O O Hf O O O Pa O O O O O Ti O Ti O O Pa O", "tags": "1011010000011000100100010110010101111111100011011001010111101110100100012111122221221221111122111222111211122112121221212111211212122222122112221111111111111", "positions_angstrom": [[2.597, 6.644, 9.976], [8.428, 9.501, 7.176], [1.199, 2.512, 9.385], [1.195, 5.85, 12.951], [6.46, 1.243, 5.7], [8.746, 8.593, 11.845], [7.334, 5.438, 5.417], [0.918, 10.482, 6.214], [5.293, 10.36, 7.944], [8.407, 6.592, 5.875], [3.147, 2.494, 5.783], [9.11, 5.022, 12.101], [7.433, 8.137, 11.027], [2.041, 4.934, 5.753], [6.105, 4.55, 7.666], [6.341, 0.931, 7.292], [5.062, 10.296, 9.516], [0.314, 2.493, 8.027], [7.405, 8.448, 7.872], [1.735, 9.976, 10.017], [0.814, 1.424, 6.936], [8.409, 8.034, 5.044], [5.873, 8.886, 7.483], [4.82, 5.302, 9.837], [0.693, 5.272, 6.621], [5.145, 10.208, 11.127], [5.577, 1.238, 11.588], [3.574, 0.929, 5.828], [9.287, 2.164, 8.42], [5.199, 2.752, 9.466], [3.861, 0.274, 7.304], [3.698, 9.822, 11.721], [2.281, 0.068, 5.316], [0.541, 9.481, 9.034], [2.768, 6.065, 13.578], [0.222, 5.035, 11.908], [3.283, 4.873, 14.55], [1.086, 6.591, 9.401], [8.97, 1.267, 9.797], [7.507, 5.1, 11.868], [2.181, 10.364, 11.533], [7.872, 6.982, 7.367], [10.147, 10.115, 5.265], [5.003, 0.852, 5.03], [6.181, 9.042, 11.55], [0.255, 7.961, 9.489], [0.218, 3.897, 7.285], [6.295, 2.266, 10.544], [2.245, 1.487, 11.572], [9.927, 5.966, 5.85], [1.153, 6.205, 7.848], [7.157, 6.51, 11.161], [7.592, 0.254, 5.039], [1.232, 9.722, 12.749], [3.555, 4.084, 7.793], [7.351, 1.331, 9.765], [3.732, 6.022, 12.24], [7.006, 3.607, 11.269], [1.732, 2.844, 10.887], [6.264, 4.364, 6.035], [3.49, 5.518, 10.738], [9.758, 10.385, 9.43], [0.332, 5.54, 10.365], [4.898, 4.13, 8.707], [9.23, 1.618, 11.375], [6.743, 2.852, 5.585], [3.355, 4.049, 6.168], [0.64, 3.468, 11.917], [0.94, 9.397, 7.418], [4.732, 4.597, 5.479], [8.635, 9.6, 5.567], [7.579, 8.462, 9.46], [4.418, 9.56, 20.155], [0.41, 8.307, 14.849], [3.279, 9.232, 16.267], [3.181, 2.506, 16.257], [9.461, 4.181, 16.366], [7.187, 0.814, 21.914], [1.889, 9.558, 19.949], [0.647, 2.56, 21.537], [7.186, 7.816, 21.926], [5.784, 5.83, 15.948], [7.186, 4.309, 21.921], [4.743, 4.314, 21.963], [9.708, 9.152, 13.489], [4.743, 7.808, 21.966], [4.422, 2.562, 20.15], [8.322, 7.675, 18.235], [5.856, 0.834, 17.753], [8.328, 4.277, 18.203], [3.424, 6.272, 16.677], [2.989, 7.925, 18.454], [5.892, 2.561, 21.543], [9.665, 9.56, 20.158], [4.184, 4.353, 16.34], [5.787, 7.626, 14.223], [6.886, 2.602, 17.781], [4.745, 0.813, 21.966], [7.138, 6.069, 19.966], [5.89, 9.56, 21.547], [6.921, 5.076, 13.375], [0.622, 8.035, 17.635], [9.728, 0.832, 16.683], [0.642, 6.061, 21.539], [1.921, 2.348, 17.847], [1.898, 9.627, 17.837], [8.321, 0.821, 18.303], [3.304, 7.811, 20.434], [5.886, 6.062, 21.547], [8.209, 5.958, 16.202], [0.554, 0.713, 18.221], [8.551, 7.812, 20.448], [0.318, 2.768, 16.738], [7.136, 9.562, 19.962], [6.864, 6.007, 17.841], [4.421, 6.063, 20.147], [9.999, 4.314, 21.968], [9.436, 0.468, 14.319], [1.94, 7.814, 21.913], [8.521, 7.709, 14.453], [9.667, 6.064, 20.154], [1.871, 6.32, 17.87], [7.075, 9.533, 17.743], [3.159, 0.762, 18.268], [3.307, 4.312, 20.431], [5.67, 4.336, 18.042], [5.827, 7.786, 17.678], [1.893, 2.563, 19.949], [2.736, 4.292, 18.145], [1.94, 4.308, 21.906], [4.674, 7.742, 15.897], [3.309, 0.811, 20.432], [8.555, 4.313, 20.446], [10.0, 0.812, 21.966], [9.669, 2.564, 20.154], [0.645, 9.558, 21.538], [0.265, 5.722, 16.705], [8.557, 0.812, 20.443], [1.94, 0.809, 21.902], [8.301, 2.362, 16.278], [9.587, 7.59, 16.372], [1.891, 6.067, 19.953], [9.998, 7.809, 21.97], [7.142, 2.567, 19.96], [8.416, 2.253, 13.449], [2.956, 7.557, 14.296], [1.141, 10.439, 15.954], [5.901, 9.606, 15.957], [3.377, 0.261, 14.274], [5.665, 2.837, 16.031], [2.124, 9.426, 14.693], [6.781, 1.454, 13.99], [7.045, 6.474, 14.569], [8.759, 9.515, 16.542], [9.451, 3.787, 14.418], [4.702, 0.874, 15.81], [2.844, 4.016, 10.755]]}, "structure_after_r2SCAN": {"cell_angstrom": [10.5, 10.5, 27.0], "elements": "O O O O Si O O Si Si Si O O Si O O O O Si Si O O O O O Si Si O Si O O O O O Si Si Si O Si Si Si Si O O O O O O Si O O O O O O O O O O Si Si Si O O Si O O Si O O O Si O O O O O Hf O O Hf O O O O Hf O O O O O O O Hf O Hf O Hf O O Hf O O Hf Hf Hf Hf O Hf Hf O O Hf O O Hf O O O O O O Hf Hf O Hf O O O O O Hf Hf Hf O O Hf O Hf O O Hf O O O Pa O O O O O Ti O Ti O O Pa O", "tags": "1011010000011000100100010110010101111111100011011001010111101110100100012111122221221221111122111222111211122112121221212111211212122222122112221111111111111", "positions_angstrom": [[2.603, 6.638, 9.968], [8.428, 9.501, 7.176], [1.238, 2.467, 9.348], [1.206, 5.762, 12.858], [6.46, 1.243, 5.7], [8.788, 8.515, 11.758], [7.334, 5.438, 5.417], [0.918, 10.482, 6.214], [5.293, 10.36, 7.944], [8.407, 6.592, 5.875], [3.147, 2.494, 5.783], [9.117, 5.099, 12.035], [7.427, 8.102, 11.01], [2.041, 4.934, 5.753], [6.105, 4.55, 7.666], [6.341, 0.931, 7.292], [5.082, 10.302, 9.514], [0.314, 2.493, 8.027], [7.405, 8.448, 7.872], [1.786, 9.982, 9.958], [0.814, 1.424, 6.936], [8.409, 8.034, 5.044], [5.873, 8.886, 7.483], [4.844, 5.302, 9.821], [0.693, 5.272, 6.621], [5.197, 10.214, 11.115], [5.662, 1.254, 11.549], [3.574, 0.929, 5.828], [9.287, 2.164, 8.42], [5.176, 2.722, 9.417], [3.861, 0.274, 7.304], [3.742, 9.812, 11.668], [2.281, 0.068, 5.316], [0.561, 9.477, 9.026], [2.765, 5.934, 13.476], [0.208, 4.977, 11.817], [3.254, 4.7, 14.401], [1.093, 6.59, 9.389], [8.953, 1.24, 9.779], [7.526, 5.033, 11.765], [2.224, 10.35, 11.472], [7.872, 6.982, 7.367], [10.147, 10.115, 5.265], [5.003, 0.852, 5.03], [6.234, 9.064, 11.57], [0.277, 7.966, 9.508], [0.218, 3.897, 7.285], [6.329, 2.242, 10.427], [2.274, 1.47, 11.554], [9.927, 5.966, 5.85], [1.153, 6.205, 7.848], [7.105, 6.492, 11.193], [7.592, 0.254, 5.039], [1.258, 9.653, 12.642], [3.555, 4.084, 7.793], [7.339, 1.268, 9.646], [3.775, 5.97, 12.191], [7.065, 3.594, 11.067], [1.756, 2.815, 10.842], [6.264, 4.364, 6.035], [3.497, 5.497, 10.692], [9.785, 10.384, 9.437], [0.336, 5.493, 10.285], [4.898, 4.13, 8.707], [9.082, 1.553, 11.393], [6.743, 2.852, 5.585], [3.355, 4.049, 6.168], [0.602, 3.414, 11.802], [0.94, 9.397, 7.418], [4.732, 4.597, 5.479], [8.635, 9.6, 5.567], [7.568, 8.439, 9.454], [4.461, 9.365, 19.926], [0.431, 8.129, 14.661], [3.328, 9.105, 16.079], [3.217, 2.316, 16.041], [9.499, 4.002, 16.133], [7.23, 0.619, 21.686], [1.932, 9.364, 19.72], [0.69, 2.366, 21.308], [7.23, 7.621, 21.698], [5.818, 5.656, 15.77], [7.23, 4.114, 21.692], [4.787, 4.12, 21.735], [9.728, 9.053, 13.386], [4.787, 7.614, 21.737], [4.466, 2.368, 19.921], [8.379, 7.463, 18.007], [5.91, 0.658, 17.516], [8.38, 4.066, 17.967], [3.472, 6.074, 16.506], [3.035, 7.743, 18.22], [5.935, 2.366, 21.315], [9.709, 9.365, 19.929], [4.194, 4.16, 16.154], [5.767, 7.425, 14.049], [6.909, 2.435, 17.574], [4.788, 0.618, 21.737], [7.181, 5.874, 19.737], [5.934, 9.365, 21.318], [6.917, 4.84, 13.258], [0.668, 7.842, 17.417], [9.76, 0.657, 16.493], [0.685, 5.866, 21.311], [1.956, 2.152, 17.619], [1.931, 9.441, 17.63], [8.362, 0.667, 18.08], [3.347, 7.616, 20.206], [5.93, 5.867, 21.318], [8.246, 5.751, 15.976], [0.588, 0.528, 18.021], [8.594, 7.618, 20.219], [0.328, 2.584, 16.538], [7.18, 9.367, 19.733], [6.905, 5.812, 17.63], [4.464, 5.868, 19.918], [10.042, 4.12, 21.739], [9.389, 0.367, 14.195], [1.983, 7.619, 21.684], [8.512, 7.58, 14.311], [9.71, 5.869, 19.925], [1.9, 6.136, 17.659], [7.101, 9.349, 17.523], [3.195, 0.577, 18.049], [3.35, 4.117, 20.203], [5.709, 4.157, 17.874], [5.878, 7.582, 17.522], [1.937, 2.368, 19.72], [2.764, 4.092, 17.926], [1.984, 4.113, 21.677], [4.7, 7.568, 15.753], [3.352, 0.616, 20.203], [8.598, 4.118, 20.218], [10.043, 0.617, 21.738], [9.713, 2.37, 19.925], [0.689, 9.364, 21.31], [0.301, 5.523, 16.484], [8.6, 0.617, 20.215], [1.983, 0.614, 21.674], [8.298, 2.183, 16.016], [9.614, 7.39, 16.183], [1.934, 5.872, 19.724], [10.041, 7.614, 21.742], [7.186, 2.372, 19.731], [8.171, 2.041, 13.48], [2.958, 7.409, 14.207], [1.147, 10.261, 15.763], [5.92, 9.372, 15.802], [3.391, 0.12, 14.12], [5.691, 2.688, 15.846], [2.154, 9.26, 14.524], [6.601, 1.022, 14.03], [7.061, 6.309, 14.388], [8.799, 9.334, 16.36], [9.374, 3.544, 14.182], [4.761, 0.689, 15.581], [2.86, 3.993, 10.714]]}, "run_times": ["melt and quench of 2 cells with the learned potential PET-MAD, 64 runs (157 atoms): 2,881 to 5,072 s each on 4 vCPUs (AMD EPYC, Intel Xeon).", "r²SCAN relaxation, 128 runs (157 atoms): 194 to 1,286 s each on 16 vCPUs (AMD EPYC, Intel Xeon).", "HSE06 single point, 4 runs (157 atoms): 409 to 692 s each on 16 vCPUs (AMD EPYC)."]}